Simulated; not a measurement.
{"formula": "RhSnBi", "space_group": "F-43m", "property": "optical response and colour of a metal", "method": {"name": "r²SCAN", "program": "dft", "known_error": "In our tests on 21 metals, its reflectance near 633 nm missed the measured one by 4 percentage points in the median, but by 19 to 28 in copper, TiN and AuAl₂, and in an earlier test by 38 in VN."}, "notes": ["The spectrum is that of independent particles, without local fields or spin–orbit coupling. The free electrons' damping isn't calculated, but taken as 0.1 eV. The transitions between bands are smeared by 0.1 eV, and their lifetimes, which would smooth peaks and dips, are left out.", "A reflectance is a flat surface's at normal incidence, and the colour is that of its mirror reflection in daylight. They and ε are means over polarisations. The film is free-standing and has that mean ε, and the sunlight is AM1.5G. The sphere is far smaller than the wavelength, and a value for a range is a mean over photon energy.", "The lowest plasmon is taken as the first energy at which ε₁ rises through zero with an ε₂ under 2, or under 5 if that zero is sharp. The strongest peak of energy loss can lie far higher. Over 8 eV ε₁ often grazes zero, so the plasmon can be many eV wide, and another zero could have counted. Its energy hasn't been tested against measurement."], "values": {"unscreened_plasma_energy_of_free_electrons_eV": 5.45, "lowest_plasmon_eV": 15.3, "interband_onset_eV": null, "reflectance_percent": {"450 nm": 42, "550 nm": 56, "633 nm": 60, "650 nm": 60}, "permittivity_at_633_nm": {"ε1": -5.0, "ε2": 23}, "interband_ε2": {"0.5 eV": 44, "0.75 eV": 23, "1 eV": 26, "1.25 eV": 25, "1.5 eV": 22, "2 eV": 22, "3 eV": 12, "5 eV": 8.0}, "plasmonic_quality_−ε1/ε2_at_633_nm": 0.21, "colour_CIELAB": {"L*": 80, "a*": 0, "b*": 13, "C*": 13}, "sunlight_absorbed_by_an_opaque_piece_percent": 41, "daylight_through_a_10_nm_film_percent": 27, "absorption_of_a_small_sphere_in_water_um2_per_um3": {"400 to 700 nm": 17, "700 to 1350 nm": 5.6}, "mean_interband_ε2_from_800_to_2500_nm": 26}, "structure": {"cell": {"a": 6.53}, "sites": [["Rh", "4a", 0, 0, 0], ["Sn", "4c", 0.25, 0.25, 0.25], ["Bi", "4d", 0.75, 0.75, 0.75]], "relaxed_in": "r²SCAN", "starting_structure": "a calculated one from the Alexandria database"}, "ground_state": {"method": "r²SCAN", "program": "dft", "energy_above_hull_meV_per_atom": 122, "magnetic_order": "none"}, "notes_on_the_results": {"notes": ["The mean ε₁ first rises through zero at 1.55 eV, but with an ε₂ of 23 that is too damped to count as a plasmon. The lowest zero that is sharp, or has little loss, is the plasmon at 15.30 eV.", "Up to 8 eV, the mean ε₂ of the transitions between bands has a local peak of 21 at 4.0 eV. It is already over 1 at 0.3 eV, the lowest energy that is looked at, so no onset is given. A clear window, in which it stays under 1 just above the plasmon, is looked for only where the plasmon lies under 5 eV.", "Between 0.5 and 5 eV, a small sphere of it in water absorbs with its most prominent peak at 3.28 eV, where its cross-section for each volume is 26 μm² per μm³ and ε is 1.6 + 11i. By 5 eV that cross-section has risen further, to 63. The sphere's plasmon needs ε₁ near −3.5 and a small ε₂.", "The remaining notes are on the crystal's structure and ground state.", "Spin–orbit coupling takes the ground state's density of states at the Fermi level from 0.58 to 0.45 per eV per atom."]}, "run_times": {"this_property": ["r²SCAN single point with independent-particle optics (3 atoms, 1,024 k-points, 50 bands, k·p interpolation between the k-points): 28 s on 4 vCPUs (Intel Xeon)."]}}